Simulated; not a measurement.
{"formula": "GdVO2(SeO3)2", "space_group": "P2_1/m", "property": "band gap", "method": {"name": "HSE06, without phonons or spin–orbit coupling", "program": "dft", "known_error": "In our tests on 25 oxides of early transition metals to which it gave 2 to 4 eV, HSE06 missed the measured gap, mostly an edge of absorption, by 0.4 eV on average, and was usually too wide."}, "notes": ["HSE06 with spin–orbit coupling isn't set up here for magnets.", "Coordinates of k are in the reciprocal axes of the conventional cell.", "The remaining notes are on the crystal's structure and ground state.", "r²SCAN can choose the wrong magnetic order, or give one to a crystal that really has none."], "caution": "The crystal's structure or ground state is in some doubt; see the notes after the results.", "values": {"band_gap_eV": 2.75, "gap_type": "direct", "valence_top_at": "zone-boundary point k = (0.5, 0, −0.5)", "conduction_bottom_at": "zone-boundary point k = (0.5, 0, −0.5)", "least_direct_gap_eV": 2.75, "band_gap_with_spin_orbit_eV": null}, "structure": {"cell": {"a": 6.742, "b": 6.965, "c": 13.589, "beta": 90.87}, "sites": [["Gd", "2e", 0.0782, 0.25, 0.0671], ["Gd", "2e", 0.6291, 0.25, 0.8624], ["V", "4f", 0.3785, 0.0089, 0.6182], ["Se", "2e", 0.0347, 0.25, 0.3485], ["Se", "2e", 0.1108, 0.25, 0.8393], ["Se", "2e", 0.55, 0.25, 0.1338], ["Se", "2e", 0.795, 0.25, 0.5929], ["O", "2e", 0.3087, 0.25, 0.5776], ["O", "2e", 0.3078, 0.25, 0.9178], ["O", "2e", 0.5761, 0.25, 0.3853], ["O", "2e", 0.7118, 0.25, 0.0384], ["O", "2e", 0.7955, 0.25, 0.7159], ["O", "2e", 0.9835, 0.25, 0.2281], ["O", "4f", 0.0245, 0.577, 0.1003], ["O", "4f", 0.0988, 0.5543, 0.6106], ["O", "4f", 0.3587, 0.5552, 0.4338], ["O", "4f", 0.3825, 0.0743, 0.1029], ["O", "4f", 0.4202, 0.0576, 0.733]], "relaxed_in": "r²SCAN", "starting_structure": "a measured one from the Crystallography Open Database"}, "ground_state": {"method": "r²SCAN", "program": "dft", "energy_above_hull_meV_per_atom": 0, "band_gap_eV": 1.87, "magnetic_order": "ferromagnetic", "kind_of_order_is_decided_in_this_method": false}, "notes_on_the_results": {"notes": ["Both edges belong to the majority spin.", "The conduction bands are as low at the zone-boundary point k = (0.5, 0, 0), to within 0.01 eV.", "The remaining notes are on the crystal's structure and ground state.", "The magnetic order is undecided, since the lowest states are too close to rank with confidence."]}, "run_times": {"this_property": ["HSE06 single point with band energies (48 atoms, 12 k-points, bands at 7 k-points, spin-polarised): 52 s on 32 vCPUs (AMD EPYC)."]}}